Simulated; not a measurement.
{"formula": "Ag3Fe(CN)6", "space_group": "P-31m", "property": "effective masses", "method": {"name": "r²SCAN without spin–orbit coupling or phonons, as the bare bands' conductivity masses, averaged over each edge's carriers at 300 K", "program": "The DFT code and BoltzTraP2 26.3.1", "known_error": "We have no test on magnets or on bands as narrow as its holes', whose masses depend strongly on the functional, and whose real carriers often hop as small polarons."}, "notes": ["A carrier's mass is the harmonic mean over directions.", "The distance to the next band is the least at one k-point, among the states within 0.1 eV of the edge.", "The masses are averaged over magnetic domains.", "A density-of-states mass is that of one band with both spins which would hold as many carriers.", "The moments are held in their order, which a real crystal may have lost at 300 K. Another order, even of nearly the same energy, can halve or double a heavy mass.", "The remaining notes are on the crystal's structure and ground state.", "r²SCAN can choose the wrong magnetic order, or give one to a crystal that really has none."], "caution": "Some of these results are doubtful; see the notes after them.", "structure": {"cell": {"a": 6.642, "c": 7.526}, "sites": [["Ag", "3f", 0.5, 0, 0], ["Fe", "1b", 0, 0, 0.5], ["C", "6k", 0.2245, 0, 0.3431], ["N", "6k", 0.3471, 0, 0.2334]], "relaxed_in": "r²SCAN", "starting_structure": "a calculated one from the Materials Project"}, "values": {"electron_mass_mₑ": 2.8, "electron_masses_by_direction_mₑ": {"in the ab plane": 4.7, "along c": 1.6}, "electron_density_of_states_mass_mₑ": 1.8, "effective_density_of_conduction_states_at_300_K_per_cm3": 6.1e+19, "conduction_bottom_at": "A", "distance_to_the_next_conduction_band_of_its_spin_eV": 3.17, "distance_to_the_conduction_bottom_of_the_other_spin_eV": 2.93, "hole_mass_mₑ": 5.4, "hole_masses_by_direction_mₑ": {"in the ab plane": 10, "along c": 2.8}, "hole_density_of_states_mass_mₑ": 4.8, "effective_density_of_valence_states_at_300_K_per_cm3": 2.6e+20, "valence_top_at": "L", "distance_to_the_next_valence_band_of_its_spin_eV": 0.0, "distance_to_the_valence_top_of_the_other_spin_eV": 0.07}, "ground_state": {"method": "r²SCAN", "program": "dft", "energy_above_hull_meV_per_atom": 436, "magnetic_order": "ferromagnetic", "kind_of_order_is_decided_in_this_method": false}, "notes_on_the_results": {"notes": ["HSE06 puts the valence top at A, so the holes' masses may differ from these.", "The gap of these bands, 0.62 eV, is well under HSE06's, 2.43, but HSE06 can overstate the gaps of such compounds, so either may be the nearer.", "The remaining notes are on the crystal's structure and ground state.", "The magnetic order is undecided, since the lowest states are too close to rank with confidence.", "The gap depends on the order: in r²SCAN and on the same k-points, another state, with opposed spins and no net moment, has a gap that is 0.08 eV wider.", "A distortion to a lower symmetry strains the crystal by up to 1.4% and shifts atoms by up to 0.03 Å, which is averaged out in the structure that is given.", "Without a U, the gap in r²SCAN of a compound with moments on an open d shell can be several times too narrow."]}, "run_times": {"this_property": ["r²SCAN single point with band energies, 5 runs (16 atoms, 144 k-points, spin-polarised): from 23 s (bands at 64 k-points) to 41 s (bands at 320 k-points) on 16 vCPUs (AMD EPYC), summing to 2.8 min.", "BoltzTraP2, band interpolation and Boltzmann transport (16 atoms, 7 bands, 583 irreducible k-points): 7 s on 4 vCPUs (Intel Xeon).", "Together these used 46 vCPU-minutes."]}}